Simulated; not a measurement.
{"formula": "BaAlNbO5", "space_group": "C2/c", "property": "doping limits", "method": {"name": "r²SCAN supercells of the charged native defects, at one k-point, relaxed in VASP, given their energies by single points in our DFT code, corrected for their size, and set against HSE06's band edges", "program": "VASP 6.6.1 for the supercells' structures, with our DFT code for their energies, our DFT code for the band edges and the permittivity, and pydefect 0.10.1 for the correction", "known_error": "Where two crystals' limits differed by 0.75 eV or more, the one with the lower value had reached the higher measured carrier density in 26 of 26 p-type pairs, mostly against three oxides, and 36 of 47 n-type ones, and in wide gaps the limits can be too hopeful by 0.7 eV or more. Those tests had VASP's energies for the supercells, and not our DFT code's. The cells weren't relaxed again in our DFT code, which would usually change the energies only slightly."}, "notes": ["The limits are from vacancies of Ba, Al, Nb and O; interstitial Ba, Al, Nb and O; the antisites O on Ba, O on Al, O on Nb, Ba on O, Al on O, Al on Ba, Nb on O, Nb on Ba, Nb on Al and Al on Nb. Net charges are in brackets, with any spin. With its electrons paired, each is taken at its usual charges, or, if it has none, at growing charges of both signs, up to one that is too great for it, and beyond 4 only as far as its ions' full charges lead. Unpaired electrons are tried where one of those states has a level for them. A listed state needn't be the defect's stable one anywhere in the gap, and at a high charge may include carriers that the host traps beside it. The supercell has 80 atoms, and its images lie 10.6 Å apart. There, at one mean-value k-point, away from Γ, VASP relaxed 149 defect structures with PBEsol, and then, with r²SCAN, each defect's best at each charge that it held. A relaxation stops, often at its first step in the second functional, once it is predicted to gain under 4 meV more in the first or 8 meV in the second, and that gain is counted. One that runs out of steps may have up to 50 meV left. The size correction (after Kumagai and Oba) uses a static permittivity of 13 to 146 by axis.", "A limit is the Fermi level at which the first of these native defects costs nothing, and says nothing of whether a dopant dissolves or is shallow.", "The remaining notes are on the crystal's structure and ground state.", "In a wide-gap oxide of Ti, V, Nb, Ta, Mo or W, the gap in r²SCAN is typically 0 to 15% below the measured edge of absorption, by our tests."], "caution": "Some of these results are doubtful; see the notes after them.", "structure": {"cell": {"a": 7.042, "b": 9.358, "c": 7.524, "beta": 114.39}, "sites": [["Ba", "4e", 0, 0.3321, 0.25], ["Al", "4e", 0, 0.6898, 0.25], ["Nb", "4a", 0, 0, 0], ["O", "4e", 0, 0.0556, 0.25], ["O", "8f", 0.0856, 0.1989, 0.605], ["O", "8f", 0.204, 0.4281, 0.8987]], "relaxed_in": "r²SCAN", "starting_structure": "a guess, made by putting other elements into a known structure and scaling its cell"}, "values": {"host_band_gap_eV": 4.48, "p_type_limit_above_valence_band_eV": 2.24, "n_type_limit_below_conduction_band_eV": 0.27, "growth_for_these_limits": "the best for each doping", "are_only_lower_bounds": true}, "ground_state": {"method": "r²SCAN", "program": "our DFT code", "energy_above_hull_meV_per_atom": 56, "magnetic_order": "none"}, "notes_on_the_results": {"notes": ["Aligned by the mean electrostatic potential, HSE06's valence-band top lies 0.74 eV below r²SCAN's, and its conduction-band bottom 0.32 eV above r²SCAN's, whose gap is 3.41 eV with the supercell's settings. HSE06 can make a gap this wide too narrow, and both limits too hopeful. In our tests the limits were up to 0.7 eV too hopeful in main-group oxides and nitrides, and the gaps fell shortest in salts, while those of titanates and a tantalate were about right. The chemical potentials are bounded by the crystal's competing phases, calculated in our DFT code with r²SCAN at 0 K, and by O₂ at 1000 K and 1 bar, with free energies from CODATA and the NIST-JANAF tables. Any lower form of its own formula is ignored. These energies put the crystal 56 meV per atom above its competing phases of other formulas, so it is taken as level with them, which narrows the chemical potentials' range or fixes them. No growth is in equilibrium with so unstable a crystal. Its own atoms' chemical potentials are on average 0.06 eV higher than those that are used, and one element's may be many times that, which could shift a limit either way.", "The formation energies and limits are from single points in our DFT code with r²SCAN, at the same k-point, on the structures that VASP relaxed in that functional. The elements' energies are our DFT code's too, as the chemical potentials are. The structures, the spins and the orbitals that decide which states count are VASP's. So are r²SCAN's own gap and band edges above, and the energy by which the perfect crystal traps a carrier, which therefore compares only roughly with the energies here.", "p-type limit: 2.24 eV, counted from the valence-band top into the gap. With the Fermi level there, Nb on Al (2+) costs nothing. This is with chemical potentials, counted from the elements at 0 K, of −5.86 eV for Ba, −6.63 eV for Al, −7.82 eV for Nb and −1.10 eV for O, in equilibrium with O₂ gas at 1000 K and 1 bar, solid Ba₇Al₆₄O₁₀₃ from the Materials Project, solid BaNb₂O₆ from the Materials Project and solid Ba₅Nb₄O₁₅ from the Materials Project.", "In that growth, with the Fermi level at the valence-band top, the formation energies, in the order in which the donors would pin it, are −4.49 eV for Nb on Al (2+), −3.77 eV for the O vacancy (2+), −5.38 eV for Ba on O (4+), an uncertain amount for Nb on O (7+), an uncertain amount for Nb on Ba (3+), an uncertain amount for Al on O (5+), an uncertain amount for Nb on O (6+, spin 1/2), −4.01 eV for interstitial Nb (4+, spin 1/2), an uncertain amount for Al on O (4+, spin 1/2), an uncertain amount for Nb on O (5+), −0.58 eV for Nb on Ba (2+, spin 1/2), an uncertain amount for Nb on O (4+, spin 1/2), −0.04 eV for interstitial Al (2+, spin 1/2), an uncertain amount for Al on O (3+), 0.68 eV for Ba on O (3+, spin 1/2), 0.29 eV for Al on Ba (+), an uncertain amount for O on Al (3+), an uncertain amount for O on Al (2+, spin 1/2), an uncertain amount for O on Nb (4+, spin 1/2), an uncertain amount for Nb on O (3+), 5.07 eV for O on Nb (3+, spin 1), 4.43 eV for Al on O (2+, spin 1/2), 4.69 eV for Ba on O (2+), 6.26 eV for O on Nb (2+, spin 1/2), 3.78 eV for O on Ba (+, spin 1/2), 7.78 eV for Nb on O (2+, spin 1/2), 4.00 eV for O on Al (+), 7.79 eV for O on Nb (+), 8.89 eV for Al on O (+) and 11.70 eV for Nb on O (+). The energy of interstitial Ba (2+) isn't given, since its structure may not be the lowest. The energy of interstitial Al (3+) isn't given, since its structure may not be the lowest. The energy of interstitial Nb (5+) isn't given, since its structure may not be the lowest. Where an amount is called uncertain, the potentials at the distant atoms, on which its correction for the supercell's size is aligned, disagree among themselves. For a lower form of Al on O (5+) and a lower form of Nb on O (7+) there is only a rough estimate from PBEsol, by which each would pin the Fermi level later. Nb on Al (2+) has 4 O at 1.85 to 1.89 Å, where Al had 4 O at 1.79 Å.", "n-type limit: 0.27 eV, counted from the conduction-band bottom into the gap. With the Fermi level there, the Al vacancy (3−) costs nothing. By HSE06's edges that is too near the edge to tell whether n-type doping is hindered. This is with chemical potentials, counted from the elements at 0 K, of −3.16 eV for Ba, −2.58 eV for Al, −1.07 eV for Nb and −3.80 eV for O, in equilibrium with solid Ba₇Al₆₄O₁₀₃ from the Materials Project, solid BaNb₂O₆ from the Materials Project, solid Ba₅Nb₄O₁₅ from the Materials Project and solid Ba₉Nb₁₀O₃₀ from the Materials Project.", "In that growth, with the Fermi level at the conduction-band bottom, the formation energies, in the order in which the acceptors would pin it, are −0.80 eV for the Al vacancy (3−), 0.04 eV for Al on Nb (2−), 0.13 eV for the Ba vacancy (2−), 1.49 eV for O on Ba (4−), 2.69 eV for the Nb vacancy (5−), an uncertain amount for O on Al (4−, spin 1/2), 5.03 eV for O on Nb (7−), 5.94 eV for O on Nb (6−, spin 1/2), 3.37 eV for O on Ba (3−, spin 1/2), 3.42 eV for O on Al (3−), 4.67 eV for the Nb vacancy (4−, spin 1/2), 7.14 eV for O on Nb (5−), 8.59 eV for O on Nb (4−, spin 1/2), 5.00 eV for O on Ba (2−), 3.03 eV for Al on Nb (−, spin 1/2), 6.23 eV for O on Al (2−, spin 1/2), 11.47 eV for O on Nb (3−), 5.85 eV for Nb on O (−), 13.43 eV for O on Nb (2−, spin 1/2), 7.92 eV for O on Ba (−, spin 1/2), 8.54 eV for O on Al (−, spin 1) and 15.90 eV for O on Nb (−, spin 1). The energy of interstitial O (2−) isn't given, since its structure may not be the lowest. Where an amount is called uncertain, the potentials at the distant atoms, on which its correction for the supercell's size is aligned, disagree among themselves. The energy of interstitial O (−) isn't given, since its structure may not be the lowest. For O on Al (5−) there is only a rough estimate from PBEsol, by which it would pin the Fermi level later. Around the Al vacancy (3−), its 4 nearest O (at first 1.79 Å away) move by 0.3 to 0.6 Å outwards.", "O on Ba (2+) and O on Al (4+) are left out, since each doesn't hold that charge here, and takes electrons from the valence band or from distant atoms. Ba on O (2−), Ba on O (−), Al on O (−), Nb on O (3−) and Nb on O (2−) are left out, since each doesn't hold that charge here, and gives electrons to the conduction band or to distant atoms. Whether a defect holds a charge was tested only in PBEsol or r²SCAN, so a state that is left out might be held with the Fermi level between r²SCAN's band edge and HSE06's. The n-type limit lies beyond r²SCAN's own band edge, so such a state could pin the Fermi level sooner.", "A self-trapped electron in the perfect crystal, which isn't counted here, costs nothing with the Fermi level 0.44 eV below the conduction-band bottom, by VASP, so it may pin the Fermi level there first."]}, "run_times": {"this_property": ["Our DFT code, r²SCAN single point (16 atoms, 45 k-points): 12 s on 4 vCPUs (Intel Xeon).", "Our DFT code, HSE06 single point with band energies (16 atoms, 24 k-points, bands at 5 k-points): 64 s on 16 vCPUs (Intel Xeon).", "Our DFT code, r²SCAN single point with band energies (16 atoms, 84 k-points, bands at 4 k-points): 24 s on 4 vCPUs (Intel Xeon).", "Our DFT code, r²SCAN DFPT Γ-point phonons, permittivity and Born charges with their ground state (16 atoms, 45 k-points, further k-points of its own for the field's response): 67 s on 16 vCPUs (Intel Xeon).", "Our DFT code, r²SCAN DFPT Γ-point phonons with their ground state (16 atoms, 160 k-points): 63 s on 16 vCPUs (Intel Xeon).", "pydefect, finite-size charge corrections, 211 runs: 2 to 4 s each on 4 vCPUs, summing to 10 min.", "Our DFT code, r²SCAN single point, 58 runs (1 k-point): from 16 s (80 atoms, charged cell) to 4.1 min (80 atoms, spin-polarised, charged cell) on 4 vCPUs (Intel Xeon), summing to 47 min.", "Its runs, timed or not, include those on the perfect crystal, and any on an element, but not those behind its hull of competing phases."]}}